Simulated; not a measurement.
{"formula": "Sb2Se2S", "space_group": "R3m", "property": "band gap under pressure", "method": {"name": "r²SCAN+rVV10, from cells of slightly less and more volume with the shape and atoms relaxed, at 0 K", "program": "dft", "known_error": "In our tests of r²SCAN on nine mostly stiff crystals without moments, the gap's dE/d ln V was on average 1.0 eV from the measured one and its dE/dP 7 meV per GPa, though a soft crystal's error per GPa can be many times that."}, "notes": ["Its molecules, chains or layers are only weakly bound to one another, so the modulus, and any slope per GPa, is rough.", "The slopes leave out spin–orbit coupling, which can change them.", "The remaining notes are on the crystal's structure and ground state.", "Without spin–orbit coupling, a narrow gap in r²SCAN+rVV10 of a compound of Sb, Te, Hg or Tl can be too wide as well as too narrow.", "With spin–orbit coupling a gap in r²SCAN+rVV10 is usually too narrow, so it needn't be nearer the real one than the gap without."], "caution": "The crystal's structure or ground state is in some doubt; see the notes after the results.", "values": {"gap_slope_with_pressure_meV_per_GPa": -114, "gap_slope_with_log_volume_eV": 3.66, "least_direct_gap_slope_with_log_volume_eV": 3.66, "hydrostatic_bulk_modulus_GPa": 32.2}, "structure": {"cell": {"a": 3.983, "c": 28.615}, "sites": [["Sb", "3a", 0, 0, 0], ["Sb", "3a", 0, 0, 0.2004], ["Se", "3a", 0, 0, 0.388], ["Se", "3a", 0, 0, 0.5997], ["S", "3a", 0, 0, 0.8189]], "relaxed_in": "r²SCAN+rVV10", "starting_structure": "a calculated one from the Alexandria database"}, "ground_state": {"method": "r²SCAN+rVV10", "program": "dft", "energy_above_hull_meV_per_atom": 47, "band_gap_eV": 0.52, "band_gap_with_spin_orbit_eV": 0.39, "magnetic_order": "none"}, "notes_on_the_results": {"notes": ["With 2% less and more volume (steps of 0.02 in ln V), and the shape and atoms relaxed, the pressure changes by +0.72 and −0.57 GPa, which is a bulk modulus of 32.2 GPa. Each 1% of volume changes a by 0.15% and c by 0.71%.", "The r²SCAN+rVV10 gap changes by −71 meV when squeezed and by +76 meV when stretched, so dE/d ln V is 3.66 eV and dE/dP is −114.0 meV per GPa.", "The gap stays direct, so the least direct gap has nearly the same slope.", "The remaining notes are on the crystal's structure and ground state.", "Another structure of this formula, one from OQMD in space group R-3m, lies 23 meV per atom below the crystal."]}, "run_times": {"this_property": ["r²SCAN+rVV10 relaxation in a fixed cell, 5 runs (5 atoms, 392 k-points): from 7 s (1 step) to 13 s (4 steps) on 16 vCPUs (AMD EPYC), summing to 49 s.", "r²SCAN+rVV10 single point with band energies, 3 runs (5 atoms, bands at 39 k-points): from 8 s (242 k-points) to 11 s (200 k-points) on 4 vCPUs (AMD EPYC), summing to 29 s.", "Together these used 15 vCPU-minutes."]}}